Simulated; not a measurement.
{"formula": "K3HSe2O8", "space_group": "C2/c", "property": "phonon spectrum", "method": {"name": "harmonic phonons by finite displacements in r²SCAN", "program": "Our DFT code for the forces and phonopy 4.13 for the interpolation, with our own scripts for the force constants and sums", "known_error": "In our tests of r²SCAN, 11 of 136 crystals with a measured structure had an imaginary mode, and in 7 crystals whose lowest mode was at 20i to 73i cm⁻¹, VASP's lay within 9 cm⁻¹ of it."}, "notes": ["The force constants are from frozen waves at 6 distinct wavevectors, on a superlattice that is at least 11 Å across.", "The LO–TO splitting is from Born charges and ε∞ found by perturbation theory in our DFT code with r²SCAN.", "The optical frequencies at Γ are without the shift of the longitudinal modes.", "The zone's boundary is listed only where a wave doubles the cell.", "The dispersion's lines are in the reciprocal axes of the conventional cell, and run from Γ up to the wave that doubles the primitive cell. A point with * is interpolated, which is least sure for the lowest branches, and can make a real mode imaginary. At ζ = 0 the longitudinal modes have their shift for that direction.", "A negative frequency is an imaginary one.", "Wavevectors q are in the reciprocal axes of the conventional cell.", "The remaining notes are on the crystal's structure and ground state.", "The gap in r²SCAN is typically 20 to 30% too narrow, by our tests."], "caution": "Some of these results are doubtful; see the notes after them.", "structure": {"cell": {"a": 14.928, "b": 5.904, "c": 10.088, "beta": 103.78}, "sites": [["K", "4e", 0, 0.2391, 0.25], ["K", "8f", 0.1947, 0.2662, 0.6518], ["H", "4a", 0, 0, 0], ["Se", "8f", 0.1166, 0.2293, 0.9612], ["O", "8f", 0.0015, 0.1739, 0.9364], ["O", "8f", 0.1287, 0.4624, 0.8808], ["O", "8f", 0.155, 0.2506, 0.1267], ["O", "8f", 0.1592, 0.0082, 0.9001]], "relaxed_in": "r²SCAN", "starting_structure": "a measured one from the Crystallography Open Database"}, "values": {"has_imaginary_modes": true, "most_imaginary_frequency_cm-1": -612, "most_imaginary_at": "Γ", "highest_frequency_cm-1": 1616, "optical_frequencies_at_gamma_cm-1": [-612, -564, 54, 58, 60, 61, 64, 70, 76, 77, 80, 80, 84, 91, 93, 94, 99, 103, 105, 108, 108, 112, 114, 119, 120, 122, 128, 129, 131, 132, 133, 135, 136, 143, 145, 146, 149, 160, 161, 240, 242, 321, 322, 324, 329, 332, 340, 362, 365, 389, 390, 390, 401, 402, 404, 423, 429, 432, 460, 623, 626, 788, 788, 810, 813, 870, 874, 892, 899, 902, 908, 910, 910, 915, 936, 945, 978, 1187, 1194, 1611, 1612], "highest_longitudinal_frequency_at_gamma_cm-1": 1616, "frequencies_at_zone_boundary_cm-1": {"q = (0, 0, 1/2)": [-571, -571, 35, 35, 38, 38, 61, 61, 67, 67, 73, 73, 77, 77, 85, 85, 88, 88, 92, 92, 99, 99, 107, 107, 117, 117, 123, 123, 123, 123, 130, 130, 136, 136, 140, 140, 146, 146, 150, 150, 170, 170, 241, 241, 321, 321, 327, 327, 336, 336, 364, 364, 390, 390, 401, 401, 405, 405, 425, 425, 454, 454, 625, 625, 788, 788, 813, 813, 872, 872, 899, 899, 907, 907, 911, 911, 936, 936, 972, 972, 1193, 1193, 1612, 1612], "q = (1/2, 1/2, 0)": [-563, -383, 43, 55, 61, 64, 66, 67, 67, 71, 78, 78, 81, 85, 85, 87, 91, 91, 97, 97, 101, 103, 106, 107, 110, 112, 114, 119, 125, 127, 128, 132, 136, 137, 140, 144, 146, 150, 150, 157, 161, 197, 244, 256, 315, 322, 323, 330, 332, 338, 366, 372, 389, 394, 396, 399, 403, 406, 408, 423, 452, 496, 621, 625, 786, 790, 813, 819, 868, 872, 895, 895, 908, 909, 922, 922, 934, 942, 964, 1022, 1187, 1194, 1613, 1615], "q = (1/2, 1/2, 1/2)": [-539, -402, 41, 51, 52, 55, 55, 64, 70, 70, 73, 79, 82, 85, 90, 90, 92, 95, 96, 98, 101, 102, 109, 109, 113, 113, 116, 120, 122, 127, 128, 131, 135, 138, 140, 146, 148, 150, 152, 155, 158, 198, 246, 254, 315, 322, 325, 329, 332, 338, 368, 372, 390, 391, 394, 401, 401, 407, 409, 424, 468, 475, 622, 624, 786, 790, 815, 817, 869, 871, 895, 896, 904, 905, 918, 928, 934, 943, 990, 990, 1190, 1190, 1613, 1615], "q = (1, 0, 0)": [-462, -389, 37, 38, 49, 53, 54, 55, 61, 61, 67, 78, 80, 85, 87, 88, 90, 91, 101, 104, 105, 108, 108, 109, 112, 112, 113, 116, 119, 120, 127, 128, 132, 132, 142, 146, 146, 152, 156, 158, 164, 230, 249, 251, 315, 319, 325, 329, 336, 338, 370, 371, 388, 389, 390, 392, 403, 408, 412, 418, 441, 462, 621, 626, 785, 788, 810, 814, 869, 876, 892, 899, 901, 907, 909, 916, 922, 933, 946, 973, 1187, 1194, 1613, 1615], "q = (1, 0, 1/2)": [-422, -422, 37, 37, 51, 51, 60, 60, 68, 68, 72, 72, 84, 84, 88, 88, 93, 93, 97, 97, 104, 104, 106, 106, 109, 109, 117, 117, 124, 124, 129, 129, 135, 135, 141, 141, 144, 144, 159, 159, 193, 193, 250, 250, 317, 317, 326, 326, 339, 339, 370, 370, 389, 389, 390, 390, 404, 404, 418, 418, 457, 457, 624, 624, 787, 787, 812, 812, 872, 872, 899, 899, 909, 909, 915, 915, 923, 923, 959, 959, 1191, 1191, 1614, 1614]}, "dispersion_cm-1": {"(ζ, 0, 0)": {"ζ = 0": [-564, -388, 0, 0, 0, 53, 60, 60, 61, 64, 70, 76, 77, 80, 80, 84, 91, 93, 96, 99, 103, 106, 108, 112, 114, 114, 119, 122, 122, 128, 131, 132, 132, 133, 135, 136, 145, 146, 149, 159, 159, 240, 241, 242, 321, 322, 329, 331, 338, 340, 362, 365, 390, 390, 394, 401, 402, 404, 423, 429, 432, 460, 623, 626, 788, 788, 810, 813, 870, 874, 892, 899, 902, 908, 910, 912, 915, 936, 946, 978, 1187, 1194, 1612, 1615], "ζ = 1/2*": [-515, -389, 22, 23, 41, 54, 54, 60, 61, 64, 68, 74, 78, 80, 85, 85, 90, 97, 98, 99, 102, 106, 109, 111, 113, 114, 118, 119, 119, 127, 127, 130, 133, 134, 138, 139, 144, 145, 154, 159, 162, 235, 244, 246, 318, 321, 328, 330, 335, 339, 366, 368, 389, 389, 393, 396, 402, 408, 418, 421, 438, 461, 622, 626, 786, 788, 810, 814, 869, 875, 892, 899, 902, 908, 908, 914, 918, 935, 946, 976, 1187, 1194, 1612, 1615], "ζ = 1": [-462, -389, 37, 38, 49, 53, 54, 55, 61, 61, 67, 78, 80, 85, 87, 88, 90, 91, 101, 104, 105, 108, 108, 109, 112, 112, 113, 116, 119, 120, 127, 128, 132, 132, 142, 146, 146, 152, 156, 158, 164, 230, 249, 251, 315, 319, 325, 329, 336, 338, 370, 371, 388, 389, 390, 392, 403, 408, 412, 418, 441, 462, 621, 626, 785, 788, 810, 814, 869, 876, 892, 899, 901, 907, 909, 916, 922, 933, 946, 973, 1187, 1194, 1613, 1615]}, "(0, ζ, 0)": {"ζ = 0": [-612, -355, 0, 0, 0, 53, 58, 60, 64, 64, 71, 76, 77, 80, 84, 89, 91, 94, 94, 99, 104, 105, 108, 108, 114, 119, 120, 121, 122, 128, 129, 131, 133, 133, 136, 140, 143, 145, 146, 159, 161, 198, 240, 242, 321, 322, 324, 330, 332, 340, 362, 365, 389, 390, 401, 402, 402, 412, 423, 429, 432, 515, 623, 626, 788, 788, 810, 820, 870, 874, 892, 899, 902, 909, 910, 915, 936, 939, 945, 1047, 1187, 1195, 1611, 1614], "ζ = 1/2*": [-539, -414, 49, 51, 61, 63, 66, 68, 69, 72, 72, 79, 82, 83, 84, 86, 91, 94, 98, 99, 100, 102, 107, 109, 111, 111, 111, 114, 123, 127, 130, 134, 137, 139, 140, 143, 146, 147, 152, 158, 164, 183, 246, 254, 317, 319, 323, 329, 334, 337, 368, 372, 389, 395, 396, 399, 402, 407, 414, 420, 452, 496, 621, 625, 788, 789, 813, 819, 868, 872, 894, 896, 908, 909, 919, 927, 932, 942, 963, 1022, 1187, 1194, 1614, 1615], "ζ = 1": [-462, -389, 37, 38, 49, 53, 54, 55, 61, 61, 67, 78, 80, 85, 87, 88, 90, 91, 101, 104, 105, 108, 108, 109, 112, 112, 113, 116, 119, 120, 127, 128, 132, 132, 142, 146, 146, 152, 156, 158, 164, 230, 249, 251, 315, 319, 325, 329, 336, 338, 370, 371, 388, 389, 390, 392, 403, 408, 412, 418, 441, 462, 621, 626, 785, 788, 810, 814, 869, 876, 892, 899, 901, 907, 909, 916, 922, 933, 946, 973, 1187, 1194, 1613, 1615]}, "(0, 0, ζ)": {"ζ = 0": [-578, -564, 0, 0, 0, 53, 58, 60, 61, 64, 70, 76, 77, 80, 80, 84, 91, 93, 94, 99, 103, 107, 108, 108, 112, 114, 119, 122, 125, 129, 131, 132, 133, 135, 136, 139, 145, 146, 149, 159, 160, 177, 240, 242, 321, 322, 324, 329, 332, 340, 362, 365, 389, 390, 401, 402, 404, 405, 423, 429, 447, 460, 623, 626, 788, 788, 813, 813, 870, 874, 892, 902, 906, 908, 910, 915, 934, 936, 967, 978, 1191, 1194, 1611, 1612], "ζ = 1/4*": [-576, -566, 19, 20, 33, 50, 51, 59, 64, 68, 73, 76, 78, 79, 81, 86, 89, 90, 92, 97, 100, 105, 106, 110, 113, 116, 122, 123, 125, 127, 129, 131, 135, 136, 139, 140, 144, 145, 148, 158, 164, 175, 241, 242, 321, 322, 325, 329, 333, 339, 362, 365, 389, 390, 401, 402, 404, 405, 424, 428, 450, 458, 623, 626, 788, 788, 813, 813, 870, 874, 894, 901, 906, 907, 910, 914, 935, 936, 969, 977, 1191, 1194, 1611, 1612], "ζ = 1/2": [-571, -571, 35, 35, 38, 38, 61, 61, 67, 67, 73, 73, 77, 77, 85, 85, 88, 88, 92, 92, 99, 99, 107, 107, 117, 117, 123, 123, 123, 123, 130, 130, 136, 136, 140, 140, 146, 146, 150, 150, 170, 170, 241, 241, 321, 321, 327, 327, 336, 336, 364, 364, 390, 390, 401, 401, 405, 405, 425, 425, 454, 454, 625, 625, 788, 788, 813, 813, 872, 872, 899, 899, 907, 907, 911, 911, 936, 936, 972, 972, 1193, 1193, 1612, 1612]}}, "density_of_states": {"bin_width_cm-1": 100, "percent_of_modes": [21, 26, 3, 14, 8, 0, 2, 2, 7, 9, 1, 2, 0, 0, 0, 0, 2], "percent_imaginary": 2.4}, "mean_frequency_cm-1": null, "zero_point_energy_meV_per_atom": null, "vibrational_entropy_J_per_K_mol_atoms": null, "isochoric_heat_capacity_J_per_K_mol_atoms": null}, "ground_state": {"method": "r²SCAN", "program": "our DFT code", "energy_above_hull_meV_per_atom": 0, "magnetic_order": "none"}, "notes_on_the_results": {"notes": ["There are imaginary modes at 6 of the 6 wavevectors that were calculated. The lowest calculated mode is 612i cm⁻¹ at Γ. It has 70% of its kinetic energy on H, 17% on O and 13% on Se. H moves furthest. So the crystal would distort at 0 K, unless zero-point motion prevents it. Heat can make such a structure stable, which harmonic phonons can't show.", "The sums over the modes don't count as values, since they need every mode to be real. With every imaginary mode, which is 2.4% of all, taken as a real one of the same size, the sums over the zone give a mean frequency of 400 cm⁻¹, a zero-point energy of 74.3 meV per atom, and at 298 K an entropy of 25.0 and a heat capacity of 18.2 J/(K·mol of atoms). The lowest gap in the spectrum runs from 261 to 315 cm⁻¹."]}, "run_times": {"this_property": ["Our DFT code, r²SCAN single point (28 atoms, 32 k-points): 21 s on 4 vCPUs (AMD EPYC).", "Our DFT code, r²SCAN single point, 198 runs: from 9 s (28 atoms, 32 k-points) to 36 s (56 atoms, 16 k-points) on 16 vCPUs (AMD EPYC), summing to 57 min.", "Our DFT code, r²SCAN DFPT permittivity and Born charges with their ground state (28 atoms, 24 k-points, further k-points of its own for the field's response): 26 s on 16 vCPUs (AMD EPYC).", "phonopy, phonon spectrum and thermal properties from given force constants (28 atoms): 13 s on 4 vCPUs (AMD EPYC).", "phonopy, phonon density of states from given force constants (28 atoms): 6 s on 4 vCPUs (AMD EPYC).", "phonopy, phonon dispersion from given force constants (28 atoms): 2 s on 4 vCPUs (AMD EPYC).", "Together these used 15 vCPU-hours."]}}